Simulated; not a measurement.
{"formula": "IrInSn", "space_group": "F-43m", "property": "Mössbauer parameters", "of": {"nucleus": "119Sn"}, "method": {"name": "r²SCAN", "program": "dft", "known_error": "In our tests its isomer shifts missed 27 measured ones by 0.12 mm/s on average, and its splittings were typically a quarter off, and too large for tin(II)."}, "notes": ["The parameters are for atoms at rest. Velocities are for the γ ray of 23.87 keV.", "The isomer shift is against CaSnO₃ or SnO₂, from the density at the nucleus by a straight line that is fitted to the measured shifts of 27 sites. How well it ranks similar crystals hasn't been tested.", "The values leave out spin–orbit coupling."], "structure": {"cell": {"a": 6.346}, "sites": [["Ir", "4a", 0, 0, 0], ["In", "4c", 0.25, 0.25, 0.25], ["Sn", "4d", 0.75, 0.75, 0.75]], "relaxed_in": "r²SCAN", "starting_structure": "a calculated one from the Alexandria database"}, "values": {"sites": {"Sn": {"isomer_shift_mm_per_s": 1.61, "quadrupole_splitting_mm_per_s": 0}}}, "ground_state": {"method": "r²SCAN", "program": "dft", "energy_above_hull_meV_per_atom": 32, "magnetic_order": "none"}, "notes_on_the_results": {"notes": ["By Löwdin's projections, Sn's valence shell holds 1.29 s and 2.50 p electrons. These counts move charge from anions to cations, so they compare only between sites with like neighbours, and to about 0.03 electron. In a few test crystals an s electron was worth about +3.6 mm/s of shift, and a p electron −0.4."]}, "run_times": {"this_property": ["r²SCAN single point with electric field gradients, 2 runs (3 atoms): 11 s (18×18×18 k-mesh) and 23 s (25×25×25 k-mesh) on 4 vCPUs (AMD EPYC).", "r²SCAN single point (3 atoms, 15×15×15 k-mesh): 12 s on 4 vCPUs (AMD EPYC).", "Together these used 3.1 vCPU-minutes."]}}